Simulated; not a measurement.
{"formula": "Au5Ge2Sb2", "space_group": "C2/m", "property": "Bader charges", "method": {"name": "r²SCAN, with Bader's analysis of the density", "program": "our DFT code", "known_error": "In our tests on over 100 crystals, our DFT code's and VASP's mean charges of an element differed by 0.01 e in the median, and by about 0.3 e at most, in perchlorates, where our DFT code's match a calculation with all the electrons."}, "notes": ["Sites are numbered by element in the order of the structure's list, and are given only where an element's atoms differ by 0.05 e or more.", "A Bader charge is not an oxidation state: in a salt it's usually smaller, and in an alloy it also counts how the atoms share the space.", "Our own script averages the atoms' charges, and gives any maximum of the density on a bond between two like atoms of a non-metal or metalloid to those atoms.", "Electrons between the atoms, as in an electride, count as an atom's unless the density has a maximum there.", "The values leave out spin–orbit coupling."], "structure": {"cell": {"a": 12.719, "b": 4.612, "c": 7.132, "beta": 105.06}, "sites": [["Au", "2a", 0, 0, 0], ["Au", "4i", 0.1812, 0, 0.4979], ["Au", "4i", 0.3863, 0, 0.0584], ["Ge", "4i", 0.1852, 0, 0.8618], ["Sb", "4i", 0.4259, 0, 0.6245]], "relaxed_in": "r²SCAN", "starting_structure": "a calculated one from the Alexandria database"}, "values": {"mean_charges_e": {"Au": -0.41, "Ge": 0.56, "Sb": 0.46}, "charges_of_unlike_sites_e": {"Au1": -0.22, "Au2": -0.43, "Au3": -0.49}, "mean_basin_volumes_Å3": {"Au": 23.7, "Ge": 17.7, "Sb": 24.1}}, "ground_state": {"method": "r²SCAN", "program": "our DFT code", "energy_above_hull_meV_per_atom": 101, "magnetic_order": "none"}, "run_times": {"this_property": ["Our DFT code, r²SCAN single point with Bader charges (9 atoms, 512 k-points): 16 s on 16 vCPUs (AMD EPYC)."]}}